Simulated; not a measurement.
{"formula": "SrCa3Ga2", "space_group": "Pmc2_1", "property": "orbital make-up of the electronic states", "method": {"name": "r²SCAN, with Löwdin's projections of the states", "program": "our DFT code", "known_error": "In our tests on 61 crystals, our DFT code and VASP agreed within 0.05 eV on a centre and 1 point on a share nine times in ten, but another choice of orbitals often changes a share by 10 to 60% of itself, and typically moves a centre by 0.1 eV, or by 0.3 for an early metal's d and 0.7 for a metal's p."}, "notes": ["Our DFT code projects the states on free atoms' orbitals, made orthogonal by Löwdin's method, and our own script averages over energy, so counts and shares are approximate.", "A shell's centre is the mean energy of the middle 80% of its filled states, over all its element's atoms, and its marks are the means around their 10% and 90% points. Its count includes its share of the bonds, so a formally empty shell has one too.", "Energies are from the Fermi level, and states are counted down to −17 eV. A shell may have gaps between its marks, so its centre is a mean and needn't be a level. Weight in a distant band can pull a mark far out, and the centre too.", "Densities of states are of both spins, and are converged to about 5%, except beside narrow peaks and in dips. Those at the Fermi level are averaged over about 0.1 eV, so beside a steep edge they take in its tail.", "The rest of the states lies in shells that aren't named, such as most elements' outer s, or in no orbital, as between the atoms. Most metals' empty p shells aren't projected on, so their neighbours' counts and shares take in part of that weight.", "The empty d shells of Sr and Ca are projected on for the shares, and not for the counts.", "The d shells of Sr and Ca are wide enough to take in part of the neighbours' states, so their weight at the Fermi level can be too high."], "structure": {"cell": {"a": 5.143, "b": 9.604, "c": 7.513}, "sites": [["Sr", "2a", 0, 0.0657, 0], ["Ca", "2a", 0, 0.3246, 0.3709], ["Ca", "2b", 0.5, 0.1858, 0.6811], ["Ca", "2b", 0.5, 0.4337, 0.054], ["Ga", "2a", 0, 0.3654, 0.78], ["Ga", "2b", 0.5, 0.1418, 0.2725]], "relaxed_in": "r²SCAN", "starting_structure": "a calculated one from the Alexandria database"}, "values": {"filled_shells": {"Ga 4s": {"electrons_per_atom": 1.7, "centre_eV": -5.64, "lower_mark_eV": -6.1, "upper_mark_eV": -3.8}, "Ga 4p": {"electrons_per_atom": 3.5, "centre_eV": -0.89, "lower_mark_eV": -2.0, "upper_mark_eV": -0.1}}, "states_at_the_fermi_level_per_eV_per_atom": 0.77, "mean_states_per_eV_per_atom_in_ranges_from_the_fermi_level": {"−1.5 to 0 eV": 0.75, "−0.3 to 0 eV": 1.19, "0 to 0.3 eV": 0.72, "0 to 1.5 eV": 0.51}, "shares_at_the_fermi_level_percent": {"Ga 4p": 54, "Ca 3d": 29, "Sr 4d": 12, "the rest": 5}, "states_at_the_fermi_level_per_eV_per_atom_of_its_element": {"Sr 4d": 0.57, "Ca 3d": 0.44, "Ga 4s": 0.007, "Ga 4p": 1.24}}, "ground_state": {"method": "r²SCAN", "program": "our DFT code", "energy_above_hull_meV_per_atom": 33, "magnetic_order": "none"}, "notes_on_the_results": {"notes": ["Within 1.5 eV of the Fermi level the density of states, per eV and atom and averaged over about 0.1 eV, is highest (1.32) at −0.20 eV. It stays above half of that from −0.88 to +0.33 eV. Within 1.5 eV of the Fermi level it is lowest (0.10) at +0.70 eV."]}, "run_times": {"this_property": ["Our DFT code, r²SCAN single point with density of states, 2 runs (12 atoms, 140 k-points, 819-point k-mesh for the density of states): 59 to 63 s each on 16 vCPUs (AMD EPYC).", "Of these, the runs added for the analysis of the shells (methods run: r²SCAN) used 17 vCPU-minutes.", "Of these, the runs added for the analysis of the Fermi level (methods run: r²SCAN) used 16 vCPU-minutes.", "A calculation may also rest on runs that weren't added for it."]}}